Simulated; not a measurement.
{"formula": "LiCeSi2", "space_group": "Pnma", "property": "a calculation that gave no result", "of": {"calculation": "quasi-harmonic phonons", "settings": {"functional": "r2SCAN", "axes": true}}, "method": {"name": "quasi-harmonic phonons, for the crystal as relaxed in r²SCAN", "program": "dft"}, "notes": ["The remaining notes are on the crystal's structure and ground state.", "r²SCAN leaves the 4f electron of trivalent Ce at the Fermi level, which can make an insulator a metal. A partly filled 4f shell has several states in r²SCAN, and a calculation can end in one that is up to 0.1 eV per atom above the lowest.", "r²SCAN can give a metal moments that are too large, or that the real one lacks, and can choose the wrong order."], "caution": "Some of these results are doubtful; see the notes after them.", "structure": {"cell": {"a": 7.781, "b": 3.877, "c": 10.629}, "sites": [["Li", "4c", 0.0045, 0.25, 0.109], ["Ce", "4c", 0.3632, 0.25, 0.8653], ["Si", "4c", 0.2707, 0.25, 0.5734], ["Si", "4c", 0.3336, 0.25, 0.1792]], "relaxed_in": "r²SCAN", "starting_structure": "a calculated one from the Materials Project"}, "ground_state": {"method": "r²SCAN", "program": "dft", "energy_above_hull_meV_per_atom": 0, "magnetic_order": "antiferromagnetic"}, "notes_on_the_results": {"notes": ["The expansion isn't settled, since in at least one of its runs a moment ended 1.9 μB from its value in the relaxed crystal, because either the moments are delicate or that run settled in another magnetic state."]}, "run_times": {"this_calculation": ["The learned potential PET-OMat, relaxation, and quasi-harmonic phonons in supercells (16-atom unit cell): 98 s on 4 vCPUs (Intel Xeon).", "r²SCAN single point, 114 runs (32 atoms, spin-polarised): from 2.9 min (72 k-points) to 4.0 h (48 k-points) on 16 vCPUs, summing to 52 h.", "r²SCAN single point, with its SCF unconverged, 6 runs (32 atoms, spin-polarised): from 2.4 min (72 k-points) to 82 min (48 k-points) on 16 vCPUs, summing to 3.4 h.", "Together these used 889 vCPU-hours."]}}